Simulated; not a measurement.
{"formula": "Zn2SiO4", "space_group": "Pnma", "property": "Seebeck coefficient against doping and temperature", "of": {"carriers": "electrons"}, "method": {"name": "Boltzmann equation at a constant relaxation time, on HSE06's bands with spin–orbit coupling, as our own script fitted them to its levels and r²SCAN's", "program": "The DFT code and BoltzTraP2 26.3.1", "known_error": "In our only tests with gaps over 1 eV in r²SCAN, on three oxides and TiCoSb, whose gaps reach 2.2 eV, it fell short of all 14 measured coefficients, typically by a third. Our checks add no k-points between the lines that a note describes, so a value can occasionally be off by several times what they show, above all where many bands cross near an edge, as in a supercell."}, "notes": ["Each mass is that of one parabolic band with as many electrons and the same conductivity or Seebeck coefficient.", "The values without an axis are for grains of all orientations side by side.", "While one sign of carrier conducts, the coefficient depends on how the relaxation time changes with energy, and not on its length. The second set of values has scattering in proportion to the density of states, which in doped crystals missed measurements by more, nearly always falling short, and sometimes had the wrong sign.", "The highest power factor is sought among the dopings of 10¹⁷ to 10²¹ per cm³ that give the coefficient the carriers' own sign, and leave the Fermi level within 0.5 eV of the gap.", "Doping only moves the Fermi level in the static crystal's bands, which is crude at 10²¹ per cm³. Phonon drag and polarons are left out, and whether the crystal can be so doped or so heated isn't calculated.", "The remaining notes are on the crystal's structure and ground state.", "The measured crystal that matches it was made under high pressure, and may be only metastable at normal pressure.", "A real form can lie above another if it is made at high pressure or temperature. DFT can also misrank two forms, as r²SCAN puts rutile above anatase, and hcp Co above bcc.", "The gap in r²SCAN is typically 20 to 30% too narrow, by our tests."], "caution": "The crystal's structure or ground state is in some doubt; see the notes after the results.", "values": {"net_doping_per_cm3": [1e+18, 1e+19, 1e+20, 1e+21], "seebeck_coefficient_microvolt_per_K": {"300 K": [-371, -184, -54, null], "600 K": [-461, -267, -102, null], "900 K": [-515, -319, -140, null]}, "seebeck_coefficient_with_scattering_by_density_of_states_microvolt_per_K": {"300 K": [-327, -145, -34, null], "600 K": [-414, -222, -69, null], "900 K": [-466, -271, -100, null]}, "seebeck_coefficient_by_axis_microvolt_per_K": {"a": {"300 K": [null, null, -54, null], "600 K": [null, -267, -102, null], "900 K": [-515, -319, -140, null]}, "b": {"300 K": [-372, -184, -54, null], "600 K": [-461, -267, -102, null], "900 K": [-515, -319, -141, null]}, "c": {"300 K": [-371, -184, -54, null], "600 K": [-461, -267, -102, null], "900 K": [-515, -319, -140, null]}}, "conductivity_over_relaxation_time_1e18_per_ohm_m_s": {"300 K": [0.072, 0.71, 6.8, null], "600 K": [0.07, 0.7, 6.7, null], "900 K": [0.068, 0.68, 6.6, null]}, "conductivity_over_relaxation_time_by_axis_1e18_per_ohm_m_s": {"a": {"300 K": [null, null, 6.5, null], "600 K": [null, 0.67, 6.4, null], "900 K": [0.066, 0.65, 6.3, null]}, "b": {"300 K": [0.075, 0.74, 7.1, null], "600 K": [0.073, 0.73, 7.0, null], "900 K": [0.071, 0.71, 6.9, null]}, "c": {"300 K": [0.072, 0.71, 6.8, null], "600 K": [0.07, 0.7, 6.7, null], "900 K": [0.068, 0.68, 6.6, null]}}, "fermi_level_above_the_conduction_band_bottom_eV": {"300 K": [-0.04, 0.03, 0.19, null], "600 K": [-0.15, -0.02, 0.18, null], "900 K": [-0.27, -0.08, 0.16, null]}, "conductivity_mass_in_electron_masses": {"300 K": [0.39, 0.39, 0.41, null], "600 K": [0.4, 0.4, 0.42, null], "900 K": [0.41, 0.41, 0.43, null]}, "seebeck_mass_in_electron_masses": {"300 K": [0.39, 0.39, 0.39, null], "600 K": [0.39, 0.39, 0.4, null], "900 K": [0.39, 0.39, 0.4, null]}, "highest_power_factor_over_relaxation_time_1e10_W_per_m_K2_s": {"300 K": 2.6, "600 K": 7.2, "900 K": 13}, "doping_at_that_power_factor_per_cm3": {"300 K": 2e+19, "600 K": 6e+19, "900 K": 1e+20}, "seebeck_coefficient_at_that_power_factor_microvolt_per_K": {"300 K": -132, "600 K": -132, "900 K": -133}, "gap_of_these_bands_eV": 4.7}, "structure": {"cell": {"a": 10.279, "b": 6.657, "c": 5.064}, "sites": [["Zn", "8d", 0.156, 0.0004, 0.1755], ["Si", "4c", 0.4079, 0.25, 0.1767], ["O", "4c", 0.0606, 0.25, 0.2383], ["O", "4c", 0.3878, 0.25, 0.8567], ["O", "8d", 0.1629, 0.5497, 0.795]], "relaxed_in": "r²SCAN", "starting_structure": "a measured one from the Crystallography Open Database"}, "ground_state": {"method": "r²SCAN", "program": "dft", "energy_above_hull_meV_per_atom": 14, "magnetic_order": "none"}, "notes_on_the_results": {"notes": ["The bands are r²SCAN's, corrected by a fit to HSE06's own levels at 38 k-points. Near the edges the fit misses a point that is left out of it by about 4 meV, on average.", "The bands have a gap of 4.70 eV, against a gap of 3.37 eV in r²SCAN with spin–orbit coupling.", "Within 0.3 eV of their bottom, the conduction bands have minima at Γ (one valley).", "The sums count the calculated bands' states within 1.2 eV of the band edges, with BoltzTraP2's limit on the Fermi function's argument (fd._FD_XMAX) set to 60. For the second set, our script finds the mean squared velocity at each energy in bins of 0.005 meV, on up to eight randomly shifted k-meshes.", "BoltzTraP2 interpolated the bands from 345 k-points that symmetry leaves distinct, and misses further points near the edges by about 1 meV. The crystal's lattice planes lie up to 10.3 Å apart, so each k-point near a band edge was put on a line of 12 across the zone, at right angles to those planes. As a check, the sums were repeated with lines of half as many, and with a Fourier series that is smoother from one line to the next, each time with other random shifts. That changes the given tables of Seebeck coefficients and conductivities by 5% or less, with a coefficient's size taken as at least 86 μV/K and at most 500. Any that it changes by over 5%, or doesn't give, is null, as is an axis's coefficient wherever its conductivity is. So is any mass or power factor that rests on one, or itself changes by over 10%, or whose best doping isn't settled.", "A Seebeck coefficient is also null where the Fermi level would lie over 0.5 eV beyond the gap, which wasn't calculated.", "The remaining notes are on the crystal's structure and ground state.", "The crystal lies 14 meV per atom above another structure of this formula, a measured one (COD 9007627) in space group R-3."]}, "run_times": {"this_property": ["r²SCAN+SOC single point with band energies, 9 runs (28 atoms, 36 k-points): from 23 s (bands at 8 k-points) to 4.3 min (bands at 75 k-points) on 16 vCPUs, summing to 11 min.", "Gaussian-process model of a hybrid's correction to the bands, 3 runs: 1 s each on 4 vCPUs (AMD EPYC), summing to 3 s.", "HSE06+SOC single point with band energies, 5 runs (28 atoms, 18 k-points, bands at 6 k-points, light settings): 1.7 to 2.1 min each on 32 vCPUs (AMD EPYC), summing to 9.7 min.", "BoltzTraP2, band interpolation and Boltzmann transport, 3 runs (28 atoms, 17 bands): from 27 s (345 irreducible k-points) to 31 s (214 irreducible k-points) on 4 vCPUs (AMD EPYC), summing to 87 s.", "BoltzTraP2, band interpolation and search for valleys (28 atoms, 17 bands, 128 irreducible k-points): 4 s on 4 vCPUs (AMD EPYC).", "Together these used 8.3 vCPU-hours."]}}